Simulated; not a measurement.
{"formula": "TbGa", "space_group": "Cmcm", "property": "magnetic ground state among collinear orders", "method": {"name": "r²SCAN", "program": "our DFT code", "known_error": "On metals with no moment on V to Ni or in an f shell in our tests, it told rightly whether a magnet has a net moment or is an antiferromagnet in 4 of 7, gave moments to 7 of 18 that have no magnetic order, and made weak magnets' moments several times too large. Its competing phases and elements may have used one too. Put on one zero, their energies agreed within 0.13 meV per atom in nine of ten, but about one magnetic run in fifty ended in another state."}, "notes": ["The moments are spins alone, and a site's is that within a sphere whose radius is about 0.4 of its atom's shortest bond.", "The polarisation is averaged over about 0.1 eV.", "Tb is calculated as trivalent, with its 4f electrons held in the core, so their moment and levels are left out. Its PAW file is pslibrary's, regenerated with an added f projector that was set by agreement with VASP."], "caution": "Some of these results are doubtful; see the notes after them.", "structure": {"cell": {"a": 4.334, "b": 10.894, "c": 4.069}, "sites": [["Tb", "4c", 0, 0.1392, 0.25], ["Ga", "4c", 0, 0.4261, 0.25]], "relaxed_in": "r²SCAN", "starting_structure": "a measured one from the Crystallography Open Database"}, "values": {"magnetic_order_without_4f_moments": "ferromagnetic", "kind_of_order_is_decided_in_this_method": true, "net_moment_without_4f_moments_μB_per_formula_unit": 0.25, "magnetisation_without_4f_moments_T": 0.062, "site_moments_without_4f_moments_μB": {"Tb": 0.09}, "spin_polarisation_at_fermi_level_percent_without_4f_moments": 36, "list_of_orders": [{"order": "parallel spins", "energy_meV_per_magnetic_atom": 0}, {"order": "no moments", "energy_meV_per_magnetic_atom": 10.2}]}, "measured": ["The measured magnetic order is ferromagnetic, by neutron diffraction, at low temperature (Cable et al., Physical Review, 1964). The calculation holds the 4f electrons of Tb in the core, and so leaves out their moments.", "A real order can be non-collinear, or repeat over a longer distance than any of the few arrangements that are calculated."], "ground_state": {"method": "r²SCAN", "program": "our DFT code", "energy_above_hull_meV_per_atom": 0}, "notes_on_the_results": {"notes": ["By their coarse meshes of k-points, the list's energies can be several meV off.", "Its only moments lie outside the 4f shells of Tb. The real crystal's order would be set by the 4f moments, which are left out.", "DFT often gives a metal weak moments, outside its 4f shells, that the real one lacks, so this one's may not be real.", "This is the lowest state found from seven collinear starts. The list's distances and energies, per Tb, are from rougher runs with fewer k-points, on the structure relaxed from parallel spins. With the two compared states relaxed and with the full k-points, the best other state lies 9.0 meV per Tb higher."]}}